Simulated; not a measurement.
{"formula": "Pa", "space_group": "I4/mmm", "property": "surface energy and work function", "of": {"face": "(1 0 1)", "termination": "Pa, with Pa at 2.47 Å beneath it as cut"}, "method": {"name": "r²SCAN on a slab", "program": "dft", "known_error": "In our r²SCAN tests, work functions were 0.2 eV too low on average and up to 0.7 (37 faces of 16 crystals), and five elements' mean surface energies within 21% of measurement; compounds' are untested."}, "notes": ["The slab has no spin, so any moment that Pa would take up at the face is left out.", "The surface stress is rough: in our test on one face of a metal, it went from 0.8 to 1.9 N/m with the mesh and the thickness.", "The cut breaks 30.3 Pa–Pa (3.18 to 3.20 Å) bonds per nm², for the two new faces together.", "The slab is bare and stoichiometric. A learned potential (PET-OMat) chose its cut and starting positions, from which r²SCAN relaxed it. A reconstruction may have been missed, and no other thickness was tried.", "The values leave out spin–orbit coupling.", "The remaining notes are on the crystal's structure and ground state.", "DFT can miss strong correlation in the 5f bands of protactinium, so the real states at the Fermi level may be quite different."], "values": {"surface_energy_J_per_m2": 1.82, "work_function_eV": 3.42, "tensile_surface_stress_averaged_over_directions_N_per_m": 1.9, "outer_atoms_move_out_from_slab_middle_A": {"Pa": -0.1}}, "structure": {"cell": {"a": 3.927, "c": 3.175}, "sites": [["Pa", "2a", 0, 0, 0]], "relaxed_in": "r²SCAN", "starting_structure": "a measured one from the Crystallography Open Database", "slab": {"atoms": 6, "thickness_A": 14.8, "surface_cell": {"a": 3.2, "b": 3.2, "gamma": 104.3}}}, "ground_state": {"method": "r²SCAN", "program": "dft", "energy_above_hull_meV_per_atom": 0, "magnetic_order": "none"}, "run_times": {"this_property": ["The learned potential PET-OMat, screening and relaxations of candidate slabs, 3 runs (at most 112 atoms): from 14 s (1 face) to 77 s (12 faces) on 16 vCPUs (AMD EPYC), summing to 1.9 min.", "r²SCAN relaxation in a fixed cell (6 atoms, 144 k-points, cell with vacuum, 4 steps): 32 s on 4 vCPUs (AMD EPYC).", "r²SCAN relaxation in a fixed cell, 3 runs (cell with vacuum): from 11 s (6 atoms, 144 k-points, 4 steps) to 37 s (16 atoms, 60 k-points, 5 steps) on 16 vCPUs (AMD EPYC), summing to 65 s.", "r²SCAN single point, 7 runs: from 20 s (1 atom, 7,776 k-points) to 55 s (8 atoms, 252 k-points, cell with vacuum) on 4 vCPUs (AMD EPYC), summing to 4.4 min.", "r²SCAN single point (16 atoms, 126 k-points, cell with vacuum): 36 s on 16 vCPUs (AMD EPYC).", "Together these used 77 vCPU-minutes.", "These runs were for 4 cuts of its faces together."]}}